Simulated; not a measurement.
{"formula": "Li4SrIn8", "space_group": "I4/mmm", "property": "optical response and colour of a metal", "method": {"name": "r²SCAN", "program": "dft", "known_error": "In our tests on 21 metals, its reflectance near 633 nm missed the measured one by 4 percentage points in the median, but by 19 to 28 in copper, TiN and AuAl₂, and in an earlier test by 38 in VN."}, "notes": ["The spectrum is that of independent particles, without local fields or spin–orbit coupling. The free electrons' damping isn't calculated, but taken as 0.1 eV. The transitions between bands are smeared by 0.1 eV, and their lifetimes, which would smooth peaks and dips, are left out.", "A reflectance is a flat surface's at normal incidence, and the colour is that of its mirror reflection in daylight. They and ε are means over polarisations. The film is free-standing and has that mean ε, and the sunlight is AM1.5G. The sphere is far smaller than the wavelength, and a value for a range is a mean over photon energy. The dip is the lowest clear local minimum from 390 to 750 nm, and its place is only rough.", "The lowest plasmon is taken as the first energy at which ε₁ rises through zero with an ε₂ under 2, or under 5 if that zero is sharp. The strongest peak of energy loss can lie far higher. Over 8 eV ε₁ often grazes zero, so the plasmon can be many eV wide, and another zero could have counted. Its energy hasn't been tested against measurement."], "values": {"unscreened_plasma_energy_of_free_electrons_eV": 4.8, "least_unscreened_plasma_energy_over_polarisations_eV": 4.19, "polarisation_of_plasmon_and_onset": "along c", "lowest_plasmon_eV": 11.27, "interband_onset_eV": null, "reflectance_percent": {"450 nm": 72, "550 nm": 70, "633 nm": 71, "650 nm": 71}, "permittivity_at_633_nm": {"ε1": -15, "ε2": 22}, "dip_in_reflectance": {"wavelength_nm": 510, "reflectance_percent": 69}, "interband_ε2": {"0.5 eV": 111, "0.75 eV": 63, "1 eV": 52, "1.25 eV": 50, "1.5 eV": 33, "2 eV": 22, "3 eV": 11, "5 eV": 2.6}, "plasmonic_quality_−ε1/ε2_at_633_nm": 0.66, "colour_CIELAB": {"L*": 87, "a*": 1, "b*": -1, "C*": 2}, "sunlight_absorbed_by_an_opaque_piece_percent": 26, "daylight_through_a_10_nm_film_percent": 18, "width_of_hyperbolic_range_eV": 0.0, "absorption_of_a_small_sphere_in_water_um2_per_um3": {"400 to 700 nm": 11, "700 to 1350 nm": 3.0}, "mean_interband_ε2_from_800_to_2500_nm": 57}, "structure": {"cell": {"a": 9.946, "c": 5.958}, "sites": [["Li", "8f", 0.25, 0.25, 0.25], ["Sr", "2a", 0, 0, 0], ["In", "8i", 0.3441, 0, 0], ["In", "8j", 0.2746, 0.5, 0]], "relaxed_in": "r²SCAN", "starting_structure": "a calculated one from the Alexandria database"}, "ground_state": {"method": "r²SCAN", "program": "dft", "energy_above_hull_meV_per_atom": 34, "magnetic_order": "none"}, "notes_on_the_results": {"notes": ["The free electrons' plasma energy is 4.80 eV (4.2 across c and 5.8 along c). The plasmon is given for light polarised along c, where the crystal conducts best. With the transitions between bands, the lowest plasmon lies at 11.27 eV, where that polarisation's ε₁ rises through zero and ε₂, with the free electrons' part, is 0.20.", "For light polarised along c, the ε₂ of the transitions between bands is already over 1 at 0.3 eV, the lowest energy that is looked at, so no onset is given. A clear window, in which it stays under 1 just above the plasmon, is looked for only where the plasmon lies under 5 eV.", "At 633 nm, by axis, ε is −10 + 26i across c and −23 + 16i along c. Depending on the polarisation, it reflects 66% across c and 81% along c, a contrast of 15 points.", "The absorption of a small sphere of it in water has no strong, clear peak between 0.5 and 5 eV, but rises to 162 μm² per μm³ by 5 eV. The sphere's plasmon needs ε₁ near −3.5 and a small ε₂."]}, "run_times": {"this_property": ["r²SCAN single point with independent-particle optics (13 atoms, 180 k-points, 90-point k-mesh for the optics, 153 bands, k·p interpolation between the k-points): 2.0 min on 4 vCPUs (Intel Xeon)."]}}